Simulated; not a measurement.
{"material": "amorphous Si₀.₅Y₀.₅O₁.₂₇N₀.₃₂ on GaN", "family": "amorphous insulators on GaN and silicon carbide", "design": {"channel": "GaN", "host": "Y", "guest": "Si", "share": 0.5, "nitrogen": 0.2}, "what": "one periodic stack of amorphous Si₀.₅Y₀.₅O₁.₂₇N₀.₃₂ and GaN(0001), with two interfaces", "formula": "Ga120Y22H18N136O62Si22", "method": "Quenched from the melt with the learned potential PET-MAD, and partly relaxed in r²SCAN with the channel's inner planes held. The barriers use this stack's line-up, HSE06 edges for the channel, and dielectric-dependent PBE0 edges for the vibrating glass. The channel is two mirrored halves, whose backs are capped with hydrogen and face each other across a gap.", "check_against_measurements": {"summary": "Barriers for holes were compared with 18 photoemission values from three groups, mostly of simple oxides on GaN. A change of insulator within one group's values was 0.63 eV off, against 1.03 eV for predicting no change, but among the metal oxides alone it was hardly better than predicting no change. Barriers for electrons failed the same check (1.6 eV off, no better than no change), and oxynitrides, the interface's own dipole and the other properties are unchecked.", "properties": {"barrier for holes": {"bar": "missed, with an error in a change of 0.63 eV, where 0.5 was allowed and predicting no change gives 1.03", "least_change_taken_as_resolved": "0.65 eV"}}, "failed": {"barrier for electrons": "an error in a change of 1.63 eV, against a bar of 0.50 and 1.60 for predicting no change"}}, "known_limit": "Against 12 measured cases on GaN and SiC, ten of this method's conduction edges were within about 0.8 eV, as often high as low. MgO's was about 3 eV too low, and that of an oxide of Al and Ti 1.5 eV too high. So a change in the barrier for electrons between insulators was no better than predicting none.", "caveats": ["By our own rule, a cell is partly crystallised if its cations' strongest Bragg peak is over half a perfect crystal's. Glassy ones have 0.15 to 0.4 of it, and some lie between.", "The hybrid's gaps of these glasses can miss those of real films by about 2 eV either way. Silica's is 9.9 eV against a measured 8.9 (Afanas'ev and Stesmans, 2000), and MgO's barriers on GaN are 2.3 eV for holes and 0.1 for electrons, against a measured 1.2 and 2.8 (Supardan and colleagues, 2019)."], "against_photoemission": "This very pair wasn't compared. In the check's SiO₂ on GaN, the barrier for holes is within 0.1 eV of the median of 2 series of measurements (whose values span 1.2 eV). Nitrogen moves the valence edge, and this design may miss by another amount.", "quench_ps": 13.8, "partly_crystallised": false, "strongest_bragg_peak_of_the_cations": 0.22, "barriers_ev": {"electrons": 1.941, "holes": 0.65}, "r2scan_gap_at_one_k_point_ev": 0.517, "largest_force_left_ev_angstrom": 0.032, "structure_from_learned_potential": {"lattice_angstrom": [[9.567, 5.524, 0.0], [-9.567, 5.524, 0.0], [0.0, 0.0, 46.961]], "sites_fractional": [["Ga", 0.9984, 0.5057, 0.596], ["Ga", 0.1635, 0.8345, 0.5977], ["Ga", 0.0009, 0.0001, 0.5967], ["Ga", 0.1702, 0.3339, 0.5979], ["Ga", 0.3238, 0.6599, 0.6011], ["Ga", 0.328, 0.1645, 0.5983], ["Ga", 0.4964, 0.4977, 0.5967], ["Ga", 0.6621, 0.8331, 0.5965], ["Ga", 0.4907, 0.9923, 0.5947], ["Ga", 0.6629, 0.3289, 0.5928], ["Ga", 0.8308, 0.6687, 0.5954], ["Ga", 0.8399, 0.1767, 0.5958], ["N", 0.1665, 0.6701, 0.5836], ["N", 0.3282, 1.0, 0.5828], ["N", 0.1672, 0.1686, 0.5832], ["N", 0.3329, 0.5022, 0.584], ["N", 0.4921, 0.8264, 0.5842], ["N", 0.4966, 0.3289, 0.5838], ["N", 0.6623, 0.6667, 0.5832], ["N", 0.8322, 0.0032, 0.5851], ["N", 0.6632, 0.1615, 0.5837], ["N", 0.8279, 0.4956, 0.5827], ["N", 0.9986, 0.8344, 0.5821], ["N", 0.007, 0.3414, 0.583], ["Ga", 0.168, 0.668, 0.5424], ["Ga", 0.3314, 0.9998, 0.5418], ["Ga", 0.1671, 0.1673, 0.5421], ["Ga", 0.3328, 0.501, 0.5426], ["Ga", 0.4979, 0.8309, 0.5424], ["Ga", 0.4982, 0.3324, 0.5417], ["Ga", 0.666, 0.6664, 0.5419], ["Ga", 0.8336, 0.0001, 0.5424], ["Ga", 0.6663, 0.1653, 0.5414], ["Ga", 0.8338, 0.5002, 0.5411], ["Ga", 0.0009, 0.8339, 0.5416], ["Ga", 0.0023, 0.3352, 0.5418], ["N", 0.0, 0.5, 0.5285], ["N", 0.1667, 0.8333, 0.5285], ["N", 0.0, 0.0, 0.5285], ["N", 0.1667, 0.3333, 0.5285], ["N", 0.3333, 0.6667, 0.5285], ["N", 0.3333, 0.1667, 0.5285], ["N", 0.5, 0.5, 0.5285], ["N", 0.6667, 0.8333, 0.5285], ["N", 0.5, 0.0, 0.5285], ["N", 0.6667, 0.3333, 0.5285], ["N", 0.8333, 0.6667, 0.5285], ["N", 0.8333, 0.1667, 0.5285], ["Ga", 0.0, 0.5, 0.4869], ["Ga", 0.1667, 0.8333, 0.4869], ["Ga", 0.0, 0.0, 0.4869], ["Ga", 0.1667, 0.3333, 0.4869], ["Ga", 0.3333, 0.6667, 0.4869], ["Ga", 0.3333, 0.1667, 0.4869], ["Ga", 0.5, 0.5, 0.4869], ["Ga", 0.6667, 0.8333, 0.4869], ["Ga", 0.5, 0.0, 0.4869], ["Ga", 0.6667, 0.3333, 0.4869], ["Ga", 0.8333, 0.6667, 0.4869], ["Ga", 0.8333, 0.1667, 0.4869], ["N", 0.1667, 0.6667, 0.4732], ["N", 0.3333, 1.0, 0.4732], ["N", 0.1667, 0.1667, 0.4732], ["N", 0.3333, 0.5, 0.4732], ["N", 0.5, 0.8333, 0.4732], ["N", 0.5, 0.3333, 0.4732], ["N", 0.6667, 0.6667, 0.4732], ["N", 0.8333, 1.0, 0.4732], ["N", 0.6667, 0.1667, 0.4732], ["N", 0.8333, 0.5, 0.4732], ["N", 0.0, 0.8333, 0.4732], ["N", 1.0, 0.3333, 0.4732], ["Ga", 0.1667, 0.6667, 0.4316], ["Ga", 0.3333, 1.0, 0.4316], ["Ga", 0.1667, 0.1667, 0.4316], ["Ga", 0.3333, 0.5, 0.4316], ["Ga", 0.5, 0.8333, 0.4316], ["Ga", 0.5, 0.3333, 0.4316], ["Ga", 0.6667, 0.6667, 0.4316], ["Ga", 0.8333, 1.0, 0.4316], ["Ga", 0.6667, 0.1667, 0.4316], ["Ga", 0.8333, 0.5, 0.4316], ["Ga", 0.0, 0.8333, 0.4316], ["Ga", 1.0, 0.3333, 0.4316], ["N", 0.0, 0.5, 0.4179], ["N", 0.1667, 0.8333, 0.4179], ["N", 0.0, 0.0, 0.4179], ["N", 0.1667, 0.3333, 0.4179], ["N", 0.3333, 0.6667, 0.4179], ["N", 0.3333, 0.1667, 0.4179], ["N", 0.5, 0.5, 0.4179], ["N", 0.6667, 0.8333, 0.4179], ["N", 0.5, 0.0, 0.4179], ["N", 0.6667, 0.3333, 0.4179], ["N", 0.8333, 0.6667, 0.4179], ["N", 0.8333, 0.1667, 0.4179], ["Ga", 0.0, 0.5, 0.3762], ["Ga", 0.1667, 0.8333, 0.3762], ["Ga", 0.0, 0.0, 0.3762], ["Ga", 0.1667, 0.3333, 0.3762], ["Ga", 0.3333, 0.6667, 0.3762], ["Ga", 0.3333, 0.1667, 0.3762], ["Ga", 0.5, 0.5, 0.3762], ["Ga", 0.6667, 0.8333, 0.3762], ["Ga", 0.5, 0.0, 0.3762], ["Ga", 0.6667, 0.3333, 0.3762], ["Ga", 0.8333, 0.6667, 0.3762], ["Ga", 0.8333, 0.1667, 0.3762], ["N", 0.1667, 0.6667, 0.3626], ["N", 0.3333, 1.0, 0.3626], ["N", 0.1667, 0.1667, 0.3626], ["N", 0.3333, 0.5, 0.3626], ["N", 0.5, 0.8333, 0.3626], ["N", 0.5, 0.3333, 0.3626], ["N", 0.6667, 0.6667, 0.3626], ["N", 0.8333, 1.0, 0.3626], ["N", 0.6667, 0.1667, 0.3626], ["N", 0.8333, 0.5, 0.3626], ["N", 0.0, 0.8333, 0.3626], ["N", 1.0, 0.3333, 0.3626], ["H", 0.3333, 1.0, 0.3409], ["H", 0.1667, 0.1667, 0.3409], ["H", 0.3333, 0.5, 0.3409], ["H", 0.5, 0.8333, 0.3409], ["H", 0.6667, 0.6667, 0.3409], ["H", 0.6667, 0.1667, 0.3409], ["H", 0.8333, 0.5, 0.3409], ["H", 0.0, 0.8333, 0.3409], ["H", 1.0, 0.3333, 0.3409], ["Ga", 0.004, 0.5014, 0.006], ["Ga", 0.1669, 0.8235, 0.9972], ["Ga", 0.0017, 0.9974, 0.9952], ["Ga", 0.1748, 0.3403, 0.9996], ["Ga", 0.3408, 0.6686, 0.0013], ["Ga", 0.3322, 0.1648, 0.0], ["Ga", 0.5027, 0.5003, 0.0028], ["Ga", 0.6717, 0.8314, 0.001], ["Ga", 0.4913, 0.996, 0.9982], ["Ga", 0.6652, 0.3339, 0.9978], ["Ga", 0.838, 0.6684, 0.9989], ["Ga", 0.8322, 0.165, 0.9969], ["N", 0.1713, 0.6639, 0.0151], ["N", 0.3283, 0.9956, 0.0133], ["N", 0.1668, 0.1679, 0.0126], ["N", 0.338, 0.503, 0.0159], ["N", 0.5058, 0.8389, 0.0139], ["N", 0.5007, 0.331, 0.0136], ["N", 0.672, 0.6654, 0.0147], ["N", 0.8382, 0.0041, 0.0122], ["N", 0.6644, 0.1649, 0.0108], ["N", 0.8339, 0.4978, 0.0128], ["N", 0.0048, 0.8325, 0.0126], ["N", 0.9984, 0.33, 0.0122], ["Ga", 0.1687, 0.6684, 0.0563], ["Ga", 0.3323, 0.999, 0.0548], ["Ga", 0.1661, 0.1658, 0.0543], ["Ga", 0.3336, 0.5004, 0.0563], ["Ga", 0.5013, 0.8348, 0.0552], ["Ga", 0.4997, 0.3324, 0.0552], ["Ga", 0.6679, 0.667, 0.0557], ["Ga", 0.8354, 0.0013, 0.0542], ["Ga", 0.6662, 0.166, 0.0538], ["Ga", 0.8318, 0.5001, 0.0554], ["Ga", 0.0014, 0.8343, 0.054], ["Ga", 0.9997, 0.331, 0.0553], ["N", 0.0, 0.5, 0.0689], ["N", 0.1667, 0.8333, 0.0689], ["N", 0.0, 0.0, 0.0689], ["N", 0.1667, 0.3333, 0.0689], ["N", 0.3333, 0.6667, 0.0689], ["N", 0.3333, 0.1667, 0.0689], ["N", 0.5, 0.5, 0.0689], ["N", 0.6667, 0.8333, 0.0689], ["N", 0.5, 0.0, 0.0689], ["N", 0.6667, 0.3333, 0.0689], ["N", 0.8333, 0.6667, 0.0689], ["N", 0.8333, 0.1667, 0.0689], ["Ga", 0.0, 0.5, 0.1106], ["Ga", 0.1667, 0.8333, 0.1106], ["Ga", 0.0, 0.0, 0.1106], ["Ga", 0.1667, 0.3333, 0.1106], ["Ga", 0.3333, 0.6667, 0.1106], ["Ga", 0.3333, 0.1667, 0.1106], ["Ga", 0.5, 0.5, 0.1106], ["Ga", 0.6667, 0.8333, 0.1106], ["Ga", 0.5, 0.0, 0.1106], ["Ga", 0.6667, 0.3333, 0.1106], ["Ga", 0.8333, 0.6667, 0.1106], ["Ga", 0.8333, 0.1667, 0.1106], ["N", 0.1667, 0.6667, 0.1242], ["N", 0.3333, 1.0, 0.1242], ["N", 0.1667, 0.1667, 0.1242], ["N", 0.3333, 0.5, 0.1242], ["N", 0.5, 0.8333, 0.1242], ["N", 0.5, 0.3333, 0.1242], ["N", 0.6667, 0.6667, 0.1242], ["N", 0.8333, 1.0, 0.1242], ["N", 0.6667, 0.1667, 0.1242], ["N", 0.8333, 0.5, 0.1242], ["N", 0.0, 0.8333, 0.1242], ["N", 1.0, 0.3333, 0.1242], ["Ga", 0.1667, 0.6667, 0.1659], ["Ga", 0.3333, 1.0, 0.1659], ["Ga", 0.1667, 0.1667, 0.1659], ["Ga", 0.3333, 0.5, 0.1659], ["Ga", 0.5, 0.8333, 0.1659], ["Ga", 0.5, 0.3333, 0.1659], ["Ga", 0.6667, 0.6667, 0.1659], ["Ga", 0.8333, 1.0, 0.1659], ["Ga", 0.6667, 0.1667, 0.1659], ["Ga", 0.8333, 0.5, 0.1659], ["Ga", 0.0, 0.8333, 0.1659], ["Ga", 1.0, 0.3333, 0.1659], ["N", 0.0, 0.5, 0.1795], ["N", 0.1667, 0.8333, 0.1795], ["N", 0.0, 0.0, 0.1795], ["N", 0.1667, 0.3333, 0.1795], ["N", 0.3333, 0.6667, 0.1795], ["N", 0.3333, 0.1667, 0.1795], ["N", 0.5, 0.5, 0.1795], ["N", 0.6667, 0.8333, 0.1795], ["N", 0.5, 0.0, 0.1795], ["N", 0.6667, 0.3333, 0.1795], ["N", 0.8333, 0.6667, 0.1795], ["N", 0.8333, 0.1667, 0.1795], ["Ga", 0.0, 0.5, 0.2212], ["Ga", 0.1667, 0.8333, 0.2212], ["Ga", 0.0, 0.0, 0.2212], ["Ga", 0.1667, 0.3333, 0.2212], ["Ga", 0.3333, 0.6667, 0.2212], ["Ga", 0.3333, 0.1667, 0.2212], ["Ga", 0.5, 0.5, 0.2212], ["Ga", 0.6667, 0.8333, 0.2212], ["Ga", 0.5, 0.0, 0.2212], ["Ga", 0.6667, 0.3333, 0.2212], ["Ga", 0.8333, 0.6667, 0.2212], ["Ga", 0.8333, 0.1667, 0.2212], ["N", 0.1667, 0.6667, 0.2349], ["N", 0.3333, 1.0, 0.2349], ["N", 0.1667, 0.1667, 0.2349], ["N", 0.3333, 0.5, 0.2349], ["N", 0.5, 0.8333, 0.2349], ["N", 0.5, 0.3333, 0.2349], ["N", 0.6667, 0.6667, 0.2349], ["N", 0.8333, 1.0, 0.2349], ["N", 0.6667, 0.1667, 0.2349], ["N", 0.8333, 0.5, 0.2349], ["N", 0.0, 0.8333, 0.2349], ["N", 1.0, 0.3333, 0.2349], ["H", 0.3333, 1.0, 0.2566], ["H", 0.1667, 0.1667, 0.2566], ["H", 0.3333, 0.5, 0.2566], ["H", 0.5, 0.8333, 0.2566], ["H", 0.6667, 0.6667, 0.2566], ["H", 0.6667, 0.1667, 0.2566], ["H", 0.8333, 0.5, 0.2566], ["H", 0.0, 0.8333, 0.2566], ["H", 1.0, 0.3333, 0.2566], ["Y", 0.2846, 0.0918, 0.873], ["N", 0.1427, 0.836, 0.6394], ["N", 0.0228, 0.5194, 0.7211], ["Y", 0.0545, 0.4836, 0.7691], ["Y", 0.2029, 0.3238, 0.7981], ["Si", 0.8934, 0.8322, 0.8751], ["Y", 0.7625, 0.134, 0.8172], ["O", 0.2791, 0.2351, 0.7143], ["O", 0.8841, 0.1884, 0.8567], ["N", 0.8014, 0.2843, 0.746], ["Y", 0.0195, 0.956, 0.8227], ["N", 0.2795, 0.2672, 0.8943], ["O", 0.6372, 0.7961, 0.9047], ["O", 0.1213, 0.9593, 0.7521], ["Y", 0.6613, 0.6368, 0.6589], ["O", 0.2542, 0.9947, 0.9166], ["O", 0.4804, 0.6939, 0.8247], ["Y", 0.3309, 0.8118, 0.6688], ["O", 0.9556, 0.7215, 0.7339], ["N", 0.3683, 0.6797, 0.9607], ["Si", 0.7542, 0.2167, 0.6574], ["Y", 0.6279, 0.4597, 0.8537], ["O", 0.0348, 0.0144, 0.6348], ["Si", 0.561, 0.4639, 0.7778], ["O", 0.2631, 0.5508, 0.7874], ["O", 0.3996, 0.92, 0.792], ["Si", 0.3849, 0.0695, 0.9395], ["Si", 0.8556, 0.234, 0.9234], ["O", 0.8437, 0.6688, 0.96], ["N", 0.0155, 0.9958, 0.9559], ["Si", 0.432, 0.4195, 0.8982], ["O", 0.7624, 0.8485, 0.6827], ["O", 0.1315, 0.3169, 0.7517], ["Si", 0.0292, 0.7988, 0.7655], ["O", 0.4532, 0.9762, 0.6338], ["Si", 0.6607, 0.8943, 0.6664], ["O", 0.8043, 0.7548, 0.8462], ["O", 0.4793, 0.5146, 0.8682], ["O", 0.2531, 0.7167, 0.8277], ["O", 0.1766, 0.3779, 0.6947], ["O", 0.6201, 0.2357, 0.6453], ["Y", 0.6952, 0.7576, 0.8025], ["Y", 0.4737, 0.7253, 0.8775], ["O", 0.2823, 0.6383, 0.6399], ["O", 0.8588, 0.7337, 0.9021], ["O", 0.4935, 0.4742, 0.6351], ["O", 0.2045, 0.7973, 0.7074], ["Si", 0.3137, 0.6118, 0.8195], ["O", 0.0082, 0.2722, 0.9115], ["N", 0.2062, 0.3817, 0.9609], ["O", 0.6543, 0.3543, 0.9594], ["N", 0.84, 0.6674, 0.6341], ["O", 0.5159, 0.1682, 0.9179], ["Si", 0.3164, 0.7874, 0.9457], ["Si", 0.3541, 0.5243, 0.9517], ["O", 0.6486, 0.9546, 0.8541], ["Si", 0.0444, 0.6757, 0.712], ["O", 0.2283, 0.4695, 0.8387], ["O", 0.3418, 0.1624, 0.9598], ["O", 0.7731, 0.8816, 0.7412], ["Si", 0.4558, 0.1079, 0.651], ["Y", 0.345, 0.3629, 0.6703], ["Y", 0.1535, 0.1943, 0.9371], ["O", 0.4035, 0.3313, 0.7841], ["O", 0.9125, 0.7913, 0.787], ["Si", 0.1536, 0.9945, 0.6505], ["O", 0.7077, 0.0549, 0.6625], ["Y", 0.1157, 0.2852, 0.8664], ["N", 0.5928, 0.432, 0.906], ["Si", 0.7841, 0.042, 0.874], ["Si", 0.5023, 0.9637, 0.7634], ["O", 0.9601, 0.6667, 0.6822], ["Si", 0.1506, 0.266, 0.7203], ["Y", 0.0741, 0.4239, 0.6596], ["O", 0.4257, 0.0514, 0.683], ["O", 0.06, 0.9036, 0.8673], ["Y", 0.9386, 0.9092, 0.7118], ["O", 0.5684, 0.603, 0.7643], ["O", 0.8534, 0.9942, 0.8031], ["O", 0.2184, 0.9405, 0.818], ["O", 0.8901, 0.9806, 0.8782], ["N", 0.1633, 0.7631, 0.9584], ["O", 0.3968, 0.5306, 0.9166], ["N", 0.1174, 0.7215, 0.7785], ["Si", 0.6411, 0.3291, 0.9258], ["O", 0.4933, 0.5192, 0.9635], ["O", 0.5177, 0.8165, 0.6842], ["Y", 0.6128, 0.9274, 0.9369], ["O", 0.1329, 0.9908, 0.6845], ["O", 0.6842, 0.8235, 0.9624], ["O", 0.7471, 0.0886, 0.9043], ["O", 0.6573, 0.015, 0.7764], ["N", 0.3245, 0.1389, 0.6399], ["O", 0.5146, 0.546, 0.6936], ["Y", 0.6781, 0.6567, 0.9346], ["Y", 0.871, 0.0984, 0.7587], ["N", 0.4943, 0.1107, 0.7516], ["O", 0.6388, 0.5221, 0.8086], ["O", 0.8671, 0.2615, 0.6315], ["O", 0.9655, 0.2845, 0.7946], ["O", 0.4831, 0.2332, 0.847], ["N", 0.1774, 0.1738, 0.8317], ["O", 0.4596, 0.836, 0.7422], ["O", 0.6493, 0.2418, 0.7973], ["O", 0.0029, 0.5515, 0.6353], ["O", 0.375, 0.797, 0.9121], ["Si", 0.9845, 0.6826, 0.6474], ["O", 0.6385, 0.402, 0.7572], ["Y", 0.3031, 0.0456, 0.7213], ["Y", 0.0312, 0.8277, 0.936], ["Si", 0.238, 0.816, 0.8037], ["O", 0.18, 0.3374, 0.6368], ["O", 0.9957, 0.1256, 0.7169], ["Y", 0.4077, 0.1504, 0.8053], ["Y", 0.5627, 0.7249, 0.7262], ["Si", 0.8736, 0.3694, 0.7163], ["N", 0.846, 0.323, 0.6832], ["Si", 0.6485, 0.2579, 0.7621], ["N", 0.4408, 0.966, 0.957], ["O", 0.7908, 0.3365, 0.9152], ["O", 0.8114, 0.166, 0.9554], ["O", 0.6404, 0.8138, 0.6359]]}, "structure_after_r2scan": {"lattice_angstrom": [[9.567, 5.524, 0.0], [-9.567, 5.524, 0.0], [0.0, 0.0, 46.961]], "sites_fractional": [["Ga", 0.9991, 0.5053, 0.5963], ["Ga", 0.1639, 0.8333, 0.5982], ["Ga", 0.002, 0.9995, 0.5974], ["Ga", 0.1709, 0.3326, 0.5986], ["Ga", 0.3237, 0.6585, 0.6014], ["Ga", 0.3292, 0.1634, 0.599], ["Ga", 0.4966, 0.4971, 0.5973], ["Ga", 0.6635, 0.8333, 0.5971], ["Ga", 0.4915, 0.9916, 0.5952], ["Ga", 0.6644, 0.3299, 0.593], ["Ga", 0.8316, 0.6684, 0.5965], ["Ga", 0.8395, 0.1748, 0.5965], ["N", 0.1669, 0.6695, 0.5838], ["N", 0.329, 0.999, 0.5832], ["N", 0.1682, 0.1676, 0.5836], ["N", 0.3328, 0.501, 0.5842], ["N", 0.4932, 0.8259, 0.5846], ["N", 0.497, 0.3285, 0.5841], ["N", 0.6632, 0.6666, 0.5837], ["N", 0.8336, 0.0028, 0.5853], ["N", 0.6639, 0.1617, 0.584], ["N", 0.8293, 0.4962, 0.5829], ["N", 0.9992, 0.8337, 0.5825], ["N", 0.0064, 0.3403, 0.5837], ["Ga", 0.1681, 0.6681, 0.5425], ["Ga", 0.3314, 0.9997, 0.5421], ["Ga", 0.1672, 0.1673, 0.5424], ["Ga", 0.3327, 0.5008, 0.5428], ["Ga", 0.498, 0.8306, 0.5426], ["Ga", 0.4981, 0.3323, 0.5419], ["Ga", 0.6662, 0.6665, 0.5423], ["Ga", 0.8339, 0.0, 0.5426], ["Ga", 0.6663, 0.1652, 0.5416], ["Ga", 0.8339, 0.5005, 0.5413], ["Ga", 0.0007, 0.8338, 0.5419], ["Ga", 0.0024, 0.3352, 0.5422], ["N", 0.0, 0.5, 0.5285], ["N", 0.1667, 0.8333, 0.5285], ["N", 0.0, 0.0, 0.5285], ["N", 0.1667, 0.3333, 0.5285], ["N", 0.3333, 0.6667, 0.5285], ["N", 0.3333, 0.1667, 0.5285], ["N", 0.5, 0.5, 0.5285], ["N", 0.6667, 0.8333, 0.5285], ["N", 0.5, 0.0, 0.5285], ["N", 0.6667, 0.3333, 0.5285], ["N", 0.8333, 0.6667, 0.5285], ["N", 0.8333, 0.1667, 0.5285], ["Ga", 0.0, 0.5, 0.4869], ["Ga", 0.1667, 0.8333, 0.4869], ["Ga", 0.0, 0.0, 0.4869], ["Ga", 0.1667, 0.3333, 0.4869], ["Ga", 0.3333, 0.6667, 0.4869], ["Ga", 0.3333, 0.1667, 0.4869], ["Ga", 0.5, 0.5, 0.4869], ["Ga", 0.6667, 0.8333, 0.4869], ["Ga", 0.5, 0.0, 0.4869], ["Ga", 0.6667, 0.3333, 0.4869], ["Ga", 0.8333, 0.6667, 0.4869], ["Ga", 0.8333, 0.1667, 0.4869], ["N", 0.1667, 0.6667, 0.4732], ["N", 0.3333, 1.0, 0.4732], ["N", 0.1667, 0.1667, 0.4732], ["N", 0.3333, 0.5, 0.4732], ["N", 0.5, 0.8333, 0.4732], ["N", 0.5, 0.3333, 0.4732], ["N", 0.6667, 0.6667, 0.4732], ["N", 0.8333, 1.0, 0.4732], ["N", 0.6667, 0.1667, 0.4732], ["N", 0.8333, 0.5, 0.4732], ["N", 0.0, 0.8333, 0.4732], ["N", 1.0, 0.3333, 0.4732], ["Ga", 0.1667, 0.6667, 0.4316], ["Ga", 0.3333, 1.0, 0.4316], ["Ga", 0.1667, 0.1667, 0.4316], ["Ga", 0.3333, 0.5, 0.4316], ["Ga", 0.5, 0.8333, 0.4316], ["Ga", 0.5, 0.3333, 0.4316], ["Ga", 0.6667, 0.6667, 0.4316], ["Ga", 0.8333, 1.0, 0.4316], ["Ga", 0.6667, 0.1667, 0.4316], ["Ga", 0.8333, 0.5, 0.4316], ["Ga", 0.0, 0.8333, 0.4316], ["Ga", 1.0, 0.3333, 0.4316], ["N", 0.0, 0.5, 0.4179], ["N", 0.1667, 0.8333, 0.4179], ["N", 0.0, 0.0, 0.4179], ["N", 0.1667, 0.3333, 0.4179], ["N", 0.3333, 0.6667, 0.4179], ["N", 0.3333, 0.1667, 0.4179], ["N", 0.5, 0.5, 0.4179], ["N", 0.6667, 0.8333, 0.4179], ["N", 0.5, 0.0, 0.4179], ["N", 0.6667, 0.3333, 0.4179], ["N", 0.8333, 0.6667, 0.4179], ["N", 0.8333, 0.1667, 0.4179], ["Ga", 0.0, 0.5, 0.3762], ["Ga", 0.1667, 0.8333, 0.3762], ["Ga", 0.0, 0.0, 0.3762], ["Ga", 0.1667, 0.3333, 0.3762], ["Ga", 0.3333, 0.6667, 0.3762], ["Ga", 0.3333, 0.1667, 0.3762], ["Ga", 0.5, 0.5, 0.3762], ["Ga", 0.6667, 0.8333, 0.3762], ["Ga", 0.5, 0.0, 0.3762], ["Ga", 0.6667, 0.3333, 0.3762], ["Ga", 0.8333, 0.6667, 0.3762], ["Ga", 0.8333, 0.1667, 0.3762], ["N", 0.1667, 0.6667, 0.3626], ["N", 0.3333, 1.0, 0.3626], ["N", 0.1667, 0.1667, 0.3626], ["N", 0.3333, 0.5, 0.3626], ["N", 0.5, 0.8333, 0.3626], ["N", 0.5, 0.3333, 0.3626], ["N", 0.6667, 0.6667, 0.3626], ["N", 0.8333, 1.0, 0.3626], ["N", 0.6667, 0.1667, 0.3626], ["N", 0.8333, 0.5, 0.3626], ["N", 0.0, 0.8333, 0.3626], ["N", 1.0, 0.3333, 0.3626], ["H", 0.3333, 1.0, 0.3409], ["H", 0.1667, 0.1667, 0.3409], ["H", 0.3333, 0.5, 0.3409], ["H", 0.5, 0.8333, 0.3409], ["H", 0.6667, 0.6667, 0.3409], ["H", 0.6667, 0.1667, 0.3409], ["H", 0.8333, 0.5, 0.3409], ["H", 0.0, 0.8333, 0.3409], ["H", 1.0, 0.3333, 0.3409], ["Ga", 0.0044, 0.5038, 0.0054], ["Ga", 0.1653, 0.8246, 0.9975], ["Ga", 0.0019, 0.998, 0.9959], ["Ga", 0.1749, 0.3407, 1.0], ["Ga", 0.3396, 0.6686, 0.0018], ["Ga", 0.3319, 0.1659, 0.0004], ["Ga", 0.5024, 0.5016, 0.003], ["Ga", 0.671, 0.8334, 0.0013], ["Ga", 0.4895, 0.9961, 0.9987], ["Ga", 0.6649, 0.3351, 0.9984], ["Ga", 0.8373, 0.6697, 0.9989], ["Ga", 0.8317, 0.1665, 0.9974], ["N", 0.1713, 0.6655, 0.0154], ["N", 0.3273, 0.9966, 0.0136], ["N", 0.1671, 0.1688, 0.0131], ["N", 0.3379, 0.504, 0.0162], ["N", 0.5046, 0.8394, 0.0141], ["N", 0.5004, 0.3325, 0.0139], ["N", 0.6717, 0.6673, 0.0147], ["N", 0.8379, 0.0054, 0.0126], ["N", 0.6634, 0.1656, 0.0111], ["N", 0.8339, 0.4993, 0.0129], ["N", 0.0038, 0.8325, 0.0131], ["N", 0.9985, 0.332, 0.0122], ["Ga", 0.1684, 0.6683, 0.0563], ["Ga", 0.332, 0.9991, 0.0548], ["Ga", 0.1662, 0.166, 0.0544], ["Ga", 0.3336, 0.5004, 0.0564], ["Ga", 0.5011, 0.8349, 0.0552], ["Ga", 0.4995, 0.3326, 0.0553], ["Ga", 0.6679, 0.6672, 0.0556], ["Ga", 0.8353, 0.0014, 0.0542], ["Ga", 0.6659, 0.1659, 0.0539], ["Ga", 0.832, 0.5004, 0.0552], ["Ga", 0.0011, 0.8341, 0.0542], ["Ga", 0.9996, 0.3315, 0.0551], ["N", 0.0, 0.5, 0.0689], ["N", 0.1667, 0.8333, 0.0689], ["N", 0.0, 0.0, 0.0689], ["N", 0.1667, 0.3333, 0.0689], ["N", 0.3333, 0.6667, 0.0689], ["N", 0.3333, 0.1667, 0.0689], ["N", 0.5, 0.5, 0.0689], ["N", 0.6667, 0.8333, 0.0689], ["N", 0.5, 0.0, 0.0689], ["N", 0.6667, 0.3333, 0.0689], ["N", 0.8333, 0.6667, 0.0689], ["N", 0.8333, 0.1667, 0.0689], ["Ga", 0.0, 0.5, 0.1106], ["Ga", 0.1667, 0.8333, 0.1106], ["Ga", 0.0, 0.0, 0.1106], ["Ga", 0.1667, 0.3333, 0.1106], ["Ga", 0.3333, 0.6667, 0.1106], ["Ga", 0.3333, 0.1667, 0.1106], ["Ga", 0.5, 0.5, 0.1106], ["Ga", 0.6667, 0.8333, 0.1106], ["Ga", 0.5, 0.0, 0.1106], ["Ga", 0.6667, 0.3333, 0.1106], ["Ga", 0.8333, 0.6667, 0.1106], ["Ga", 0.8333, 0.1667, 0.1106], ["N", 0.1667, 0.6667, 0.1242], ["N", 0.3333, 1.0, 0.1242], ["N", 0.1667, 0.1667, 0.1242], ["N", 0.3333, 0.5, 0.1242], ["N", 0.5, 0.8333, 0.1242], ["N", 0.5, 0.3333, 0.1242], ["N", 0.6667, 0.6667, 0.1242], ["N", 0.8333, 1.0, 0.1242], ["N", 0.6667, 0.1667, 0.1242], ["N", 0.8333, 0.5, 0.1242], ["N", 0.0, 0.8333, 0.1242], ["N", 1.0, 0.3333, 0.1242], ["Ga", 0.1667, 0.6667, 0.1659], ["Ga", 0.3333, 1.0, 0.1659], ["Ga", 0.1667, 0.1667, 0.1659], ["Ga", 0.3333, 0.5, 0.1659], ["Ga", 0.5, 0.8333, 0.1659], ["Ga", 0.5, 0.3333, 0.1659], ["Ga", 0.6667, 0.6667, 0.1659], ["Ga", 0.8333, 1.0, 0.1659], ["Ga", 0.6667, 0.1667, 0.1659], ["Ga", 0.8333, 0.5, 0.1659], ["Ga", 0.0, 0.8333, 0.1659], ["Ga", 1.0, 0.3333, 0.1659], ["N", 0.0, 0.5, 0.1795], ["N", 0.1667, 0.8333, 0.1795], ["N", 0.0, 0.0, 0.1795], ["N", 0.1667, 0.3333, 0.1795], ["N", 0.3333, 0.6667, 0.1795], ["N", 0.3333, 0.1667, 0.1795], ["N", 0.5, 0.5, 0.1795], ["N", 0.6667, 0.8333, 0.1795], ["N", 0.5, 0.0, 0.1795], ["N", 0.6667, 0.3333, 0.1795], ["N", 0.8333, 0.6667, 0.1795], ["N", 0.8333, 0.1667, 0.1795], ["Ga", 0.0, 0.5, 0.2212], ["Ga", 0.1667, 0.8333, 0.2212], ["Ga", 0.0, 0.0, 0.2212], ["Ga", 0.1667, 0.3333, 0.2212], ["Ga", 0.3333, 0.6667, 0.2212], ["Ga", 0.3333, 0.1667, 0.2212], ["Ga", 0.5, 0.5, 0.2212], ["Ga", 0.6667, 0.8333, 0.2212], ["Ga", 0.5, 0.0, 0.2212], ["Ga", 0.6667, 0.3333, 0.2212], ["Ga", 0.8333, 0.6667, 0.2212], ["Ga", 0.8333, 0.1667, 0.2212], ["N", 0.1667, 0.6667, 0.2349], ["N", 0.3333, 1.0, 0.2349], ["N", 0.1667, 0.1667, 0.2349], ["N", 0.3333, 0.5, 0.2349], ["N", 0.5, 0.8333, 0.2349], ["N", 0.5, 0.3333, 0.2349], ["N", 0.6667, 0.6667, 0.2349], ["N", 0.8333, 1.0, 0.2349], ["N", 0.6667, 0.1667, 0.2349], ["N", 0.8333, 0.5, 0.2349], ["N", 0.0, 0.8333, 0.2349], ["N", 1.0, 0.3333, 0.2349], ["H", 0.3333, 1.0, 0.2566], ["H", 0.1667, 0.1667, 0.2566], ["H", 0.3333, 0.5, 0.2566], ["H", 0.5, 0.8333, 0.2566], ["H", 0.6667, 0.6667, 0.2566], ["H", 0.6667, 0.1667, 0.2566], ["H", 0.8333, 0.5, 0.2566], ["H", 0.0, 0.8333, 0.2566], ["H", 1.0, 0.3333, 0.2566], ["Y", 0.2873, 0.0971, 0.8731], ["N", 0.1436, 0.8325, 0.6399], ["N", 0.0304, 0.5187, 0.7217], ["Y", 0.0606, 0.4827, 0.77], ["Y", 0.21, 0.3249, 0.7997], ["Si", 0.8937, 0.84, 0.8755], ["Y", 0.7716, 0.1373, 0.8178], ["O", 0.2836, 0.2328, 0.7156], ["O", 0.8876, 0.1951, 0.858], ["N", 0.8096, 0.2873, 0.7471], ["Y", 0.0262, 0.9573, 0.8233], ["N", 0.2818, 0.271, 0.8949], ["O", 0.6358, 0.8018, 0.905], ["O", 0.1259, 0.9579, 0.7528], ["Y", 0.6606, 0.6354, 0.6597], ["O", 0.2557, 0.9984, 0.9172], ["O", 0.4888, 0.6978, 0.8249], ["Y", 0.3302, 0.8084, 0.6693], ["O", 0.9612, 0.7186, 0.7347], ["N", 0.3627, 0.6771, 0.9614], ["Si", 0.7543, 0.2118, 0.6592], ["Y", 0.6299, 0.462, 0.8543], ["O", 0.0358, 0.0113, 0.6356], ["Si", 0.5677, 0.4653, 0.7788], ["O", 0.2687, 0.5515, 0.7882], ["O", 0.406, 0.9217, 0.7923], ["Si", 0.3857, 0.0712, 0.94], ["Si", 0.8555, 0.2384, 0.9242], ["O", 0.8426, 0.6732, 0.9602], ["N", 0.0202, 0.9943, 0.957], ["Si", 0.4334, 0.4229, 0.8987], ["O", 0.7579, 0.8434, 0.6851], ["O", 0.1369, 0.3147, 0.7526], ["Si", 0.0344, 0.7971, 0.7663], ["O", 0.4566, 0.9738, 0.6344], ["Si", 0.6592, 0.8909, 0.668], ["O", 0.8097, 0.7702, 0.8458], ["O", 0.4847, 0.5201, 0.869], ["O", 0.2629, 0.7211, 0.8286], ["O", 0.1779, 0.3726, 0.6955], ["O", 0.6217, 0.2322, 0.647], ["Y", 0.703, 0.7628, 0.8018], ["Y", 0.4745, 0.7285, 0.8773], ["O", 0.2827, 0.636, 0.6402], ["O", 0.8541, 0.7359, 0.9018], ["O", 0.4938, 0.4753, 0.6357], ["O", 0.2102, 0.7972, 0.7087], ["Si", 0.3224, 0.6155, 0.8198], ["O", 0.0079, 0.276, 0.9127], ["N", 0.2098, 0.3779, 0.9614], ["O", 0.6546, 0.3589, 0.9603], ["N", 0.8396, 0.6634, 0.6353], ["O", 0.5207, 0.17, 0.9194], ["Si", 0.3125, 0.7858, 0.9461], ["Si", 0.3533, 0.5242, 0.9518], ["O", 0.6523, 0.9616, 0.8549], ["Si", 0.0504, 0.674, 0.7126], ["O", 0.2386, 0.476, 0.8398], ["O", 0.3449, 0.1645, 0.9606], ["O", 0.7788, 0.8773, 0.7433], ["Si", 0.4573, 0.1044, 0.6517], ["Y", 0.3477, 0.3592, 0.6711], ["Y", 0.1509, 0.1918, 0.9369], ["O", 0.4116, 0.3324, 0.7859], ["O", 0.9188, 0.7912, 0.7878], ["Si", 0.1551, 0.9913, 0.6511], ["O", 0.7033, 0.0521, 0.6681], ["Y", 0.1195, 0.2918, 0.8675], ["N", 0.5925, 0.4341, 0.9071], ["Si", 0.7864, 0.0489, 0.8751], ["Si", 0.5103, 0.9653, 0.7639], ["O", 0.967, 0.6642, 0.6827], ["Si", 0.1547, 0.2628, 0.7214], ["Y", 0.0745, 0.4184, 0.6602], ["O", 0.4256, 0.0468, 0.6836], ["O", 0.061, 0.9095, 0.8687], ["Y", 0.9413, 0.9054, 0.713], ["O", 0.5718, 0.6021, 0.7649], ["O", 0.8641, 0.9996, 0.8033], ["O", 0.227, 0.9432, 0.8194], ["O", 0.8907, 0.987, 0.881], ["N", 0.1595, 0.7617, 0.9592], ["O", 0.3979, 0.5338, 0.9169], ["N", 0.1227, 0.7217, 0.78], ["Si", 0.642, 0.333, 0.9267], ["O", 0.4952, 0.5251, 0.9641], ["O", 0.5124, 0.8031, 0.6842], ["Y", 0.6098, 0.9318, 0.9368], ["O", 0.1352, 0.9881, 0.6851], ["O", 0.6811, 0.8292, 0.9627], ["O", 0.7458, 0.0951, 0.905], ["O", 0.664, 0.0147, 0.7774], ["N", 0.326, 0.1353, 0.6406], ["O", 0.518, 0.538, 0.6945], ["Y", 0.6777, 0.6627, 0.9348], ["Y", 0.878, 0.098, 0.7599], ["N", 0.5025, 0.1119, 0.7525], ["O", 0.6474, 0.5272, 0.8093], ["O", 0.865, 0.2451, 0.6334], ["O", 0.9736, 0.289, 0.7961], ["O", 0.4876, 0.2374, 0.8476], ["N", 0.1795, 0.1764, 0.8339], ["O", 0.4685, 0.8363, 0.7431], ["O", 0.6578, 0.2434, 0.7981], ["O", 0.0024, 0.5458, 0.6358], ["O", 0.3717, 0.7964, 0.9126], ["Si", 0.9855, 0.6781, 0.6479], ["O", 0.6451, 0.403, 0.7584], ["Y", 0.3082, 0.0444, 0.7224], ["Y", 0.0308, 0.8273, 0.9353], ["Si", 0.2456, 0.8187, 0.8045], ["O", 0.1811, 0.3338, 0.6375], ["O", 0.0007, 0.1212, 0.7184], ["Y", 0.418, 0.1507, 0.806], ["Y", 0.5689, 0.7228, 0.727], ["Si", 0.8788, 0.3709, 0.7171], ["N", 0.8487, 0.3244, 0.684], ["Si", 0.6559, 0.2595, 0.7629], ["N", 0.4361, 0.9642, 0.9579], ["O", 0.7942, 0.3442, 0.9168], ["O", 0.8109, 0.1693, 0.9563], ["O", 0.65, 0.8215, 0.6367]]}, "definitions": "The barrier for holes is the channel's valence edge less the insulator's, and that for electrons is the insulator's conduction edge less the channel's. By our own rule, the glass's valence edge passes over one filled level for every 20 anions, which in oxides usually puts it 0.2 to 0.7 eV under the highest, and with nitrogen can put it further. Its conduction edge passes over up to as many empty levels that are spread over fewer than ten atoms.", "run_times": ["r²SCAN and HSE06 on the channel's crystal (4 atoms): 11 s on 16 vCPUs (Intel Xeon).", "melt, quench and vibrations of the glass with PET-MAD, 6 runs (109 atoms): 2,587 to 2,685 s each on 4 vCPUs (AMD EPYC).", "r²SCAN relaxation of the glass in the DFT code, 6 runs (109 atoms): 189 to 656 s each on 16 vCPUs (AMD EPYC, Intel Xeon).", "levels of the glass in the DFT code, once with HSE06 and twice with dielectric-dependent PBE0, 6 runs (109 atoms): 185 to 458 s each on 16 vCPUs (AMD EPYC, Intel Xeon).", "melt and quench of the insulator on the channel with PET-MAD, 10 runs (290 atoms): 515 to 1,309 s each on 16 vCPUs (AMD EPYC, Intel Xeon).", "r²SCAN relaxation of the stack in the DFT code, 10 runs (380 atoms): 446 to 1,034 s each on 16 vCPUs (Intel Xeon)."]}